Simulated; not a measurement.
{"formula": "C8H7KO2Se", "space_group": "P2_1/c", "property": "band gap under pressure", "method": {"name": "r²SCAN+rVV10, from cells of slightly less and more volume with the shape and atoms relaxed, at 0 K", "program": "dft", "known_error": "In our tests of r²SCAN on nine mostly stiff crystals without moments, the gap's dE/d ln V was on average 1.0 eV from the measured one and its dE/dP 7 meV per GPa, though a soft crystal's error per GPa can be many times that."}, "notes": ["Its molecules, chains or layers are only weakly bound to one another, so the modulus, and any slope per GPa, is rough.", "The remaining notes are on the crystal's structure and ground state.", "The gap in r²SCAN+rVV10 is typically 20 to 30% too narrow, by our tests."], "caution": "Some of these results are doubtful; see the notes after them.", "structure": {"cell": {"a": 15.015, "b": 6.972, "c": 8.417, "beta": 100.48}, "sites": [["K", "4e", 0.0632, 0.1215, 0.313], ["H", "4e", 0.2427, 0.1272, 0.1721], ["H", "4e", 0.2654, 0.654, 0.4137], ["H", "4e", 0.3385, 0.2223, 0.3059], ["H", "4e", 0.3347, 0.5266, 0.7492], ["H", "4e", 0.431, 0.0773, 0.4933], ["H", "4e", 0.4337, 0.6266, 0.4749], ["H", "4e", 0.5154, 0.5097, 0.262], ["C", "4e", 0.1531, 0.5793, 0.1327], ["C", "4e", 0.2544, 0.5628, 0.1693], ["C", "4e", 0.2952, 0.0971, 0.2761], ["C", "4e", 0.3009, 0.0046, 0.55], ["C", "4e", 0.3027, 0.6061, 0.3221], ["C", "4e", 0.3948, 0.0236, 0.584], ["C", "4e", 0.3967, 0.5887, 0.3562], ["C", "4e", 0.4423, 0.5244, 0.2369], ["O", "4e", 0.1065, 0.0584, 0.6611], ["O", "4e", 0.2489, 0.0514, 0.4055], ["Se", "4e", 0.1055, 0.6902, 0.5367]], "relaxed_in": "r²SCAN+rVV10", "starting_structure": "a measured one from the Crystallography Open Database"}, "values": {"gap_slope_with_pressure_meV_per_GPa": -44.5, "gap_slope_with_log_volume_eV": 0.61, "least_direct_gap_slope_with_log_volume_eV": 0.54, "hydrostatic_bulk_modulus_GPa": 13.8}, "ground_state": {"method": "r²SCAN+rVV10", "program": "dft", "energy_above_hull_meV_per_atom": 214, "band_gap_eV": 3.02, "magnetic_order": "none"}, "notes_on_the_results": {"notes": ["With 2% less and more volume (steps of 0.02 in ln V), and the shape and atoms relaxed, the pressure changes by +0.30 and −0.26 GPa, which is a bulk modulus of 13.8 GPa. Each 1% of volume changes a by 0.19%, b by 0.42% and c by 0.39%, and the angles too.", "The r²SCAN+rVV10 gap changes by −12 meV when squeezed and by +12 meV when stretched, so dE/d ln V is 0.61 eV and dE/dP is −44.5 meV per GPa.", "The least direct gap changes by −11 meV when squeezed and by +10 meV when stretched, so its dE/d ln V is 0.54 eV and its dE/dP is −38.9 meV per GPa.", "A slope of under 1 eV in the volume is within the method's error, so even its sign is unsure."]}, "run_times": {"this_property": ["r²SCAN+rVV10 relaxation in a fixed cell, 9 runs (76 atoms, 48 k-points): from 24 s (2 steps) to 5.2 min (10 steps) on 16 vCPUs, summing to 12 min.", "r²SCAN+rVV10 single point with band energies, 3 runs (76 atoms, 12 k-points): from 12 s to 24 s (both of those: bands at 26 k-points) on 16 vCPUs, summing to 54 s.", "Together these used 3.3 vCPU-hours."]}}